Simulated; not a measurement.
{"formula": "NbMn3Rh4", "space_group": "P4/mmm", "property": "Bader charges", "method": {"name": "r²SCAN, with Bader's analysis of the density", "program": "our DFT code", "known_error": "In our tests on over 100 crystals, our DFT code's and VASP's mean charges of an element differed by 0.01 e in the median, and by about 0.3 e at most, in perchlorates, where our DFT code's match a calculation with all the electrons."}, "notes": ["A Bader charge is not an oxidation state: in a salt it's usually smaller, and in an alloy it also counts how the atoms share the space.", "Our own script averages the atoms' charges, and gives any maximum of the density on a bond between two like atoms of a non-metal or metalloid to those atoms.", "Electrons between the atoms, as in an electride, count as an atom's unless the density has a maximum there.", "The remaining notes are on the crystal's structure and ground state.", "r²SCAN can give a metal moments that are too large, or that the real one lacks, and can choose the wrong order.", "r²SCAN's large moments on Mn made several metals' volumes over 5% too large in our tests."], "values": {"mean_charges_e": {"Nb": 1.42, "Mn": 0.78, "Rh": -0.94}, "mean_basin_volumes_Å3": {"Nb": 12.4, "Mn": 10.8, "Rh": 18.0}}, "structure": {"cell": {"a": 4.348, "c": 6.177}, "sites": [["Nb", "1a", 0, 0, 0], ["Mn", "1b", 0, 0, 0.5], ["Mn", "1c", 0.5, 0.5, 0], ["Mn", "1d", 0.5, 0.5, 0.5], ["Rh", "4i", 0, 0.5, 0.2494]], "relaxed_in": "r²SCAN", "starting_structure": "a calculated one from the Alexandria database"}, "ground_state": {"method": "r²SCAN", "program": "our DFT code", "energy_above_hull_meV_per_atom": 0, "magnetic_order": "ferromagnetic"}, "run_times": {"this_property": ["Our DFT code, r²SCAN single point with Bader charges (8 atoms, 720 k-points, spin-polarised): 2.0 min on 4 vCPUs (Intel Xeon)."]}}